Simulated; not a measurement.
{"formula": "Cd2Os(CN)6", "space_group": "P-31m", "property": "Seebeck coefficient against doping and temperature", "of": {"carriers": "holes"}, "method": {"name": "Boltzmann equation at a constant relaxation time, on r²SCAN's bands with spin–orbit coupling", "program": "The DFT code and BoltzTraP2 26.3.1", "known_error": "In our only tests with gaps over 1 eV in r²SCAN, on three oxides and TiCoSb, whose gaps reach 2.2 eV, it fell short of all 14 measured coefficients, typically by a third."}, "notes": ["BoltzTraP2 interpolated the bands from 71 k-points that symmetry leaves distinct, and misses further points near the edges by about 1 meV.", "Each mass is that of one parabolic band with as many holes and the same conductivity or Seebeck coefficient.", "The values without an axis are for grains of all orientations side by side.", "While one sign of carrier conducts, the coefficient depends on how the relaxation time changes with energy, and not on its length. The second set of values has scattering in proportion to the density of states, which in doped crystals missed measurements by more, nearly always falling short, and sometimes had the wrong sign.", "The highest power factor is sought among the dopings of 10¹⁷ to 10²¹ per cm³ that give the coefficient the carriers' own sign, and leave the Fermi level within 0.5 eV of the gap.", "Doping only moves the Fermi level in the static crystal's bands, which is crude at 10²¹ per cm³. Phonon drag and polarons are left out, and whether the crystal can be so doped or so heated isn't calculated.", "The remaining notes are on the crystal's structure and ground state.", "The gap in r²SCAN is typically 20 to 30% too narrow, by our tests.", "With spin–orbit coupling a gap in r²SCAN is usually too narrow, so it needn't be nearer the real one than the gap without."], "values": {"net_doping_per_cm3": [1e+18, 1e+19, 1e+20, 1e+21], "seebeck_coefficient_microvolt_per_K": {"300 K": [527, 331, 158, 67], "600 K": [658, 460, 270, 116], "900 K": [726, 528, 332, 152]}, "seebeck_coefficient_with_scattering_by_density_of_states_microvolt_per_K": {"300 K": [452, 258, 86, -27], "600 K": [569, 371, 180, 24], "900 K": [643, 445, 249, 73]}, "seebeck_coefficient_by_axis_microvolt_per_K": {"a": {"300 K": [531, 336, 163, 69], "600 K": [661, 464, 273, 115], "900 K": [726, 528, 332, 149]}, "c": {"300 K": [520, 324, 150, 63], "600 K": [651, 454, 264, 118], "900 K": [726, 528, 332, 156]}}, "conductivity_over_relaxation_time_1e18_per_ohm_m_s": {"300 K": [0.019, 0.18, 1.6, 8.5], "600 K": [0.01, 0.1, 0.97, 6.2], "900 K": [0.0064, 0.064, 0.61, 4.7]}, "conductivity_over_relaxation_time_by_axis_1e18_per_ohm_m_s": {"a": {"300 K": [0.017, 0.17, 1.5, 8.7], "600 K": [0.01, 0.1, 0.94, 6.1], "900 K": [0.0062, 0.062, 0.6, 4.6]}, "c": {"300 K": [0.022, 0.21, 1.8, 8.2], "600 K": [0.011, 0.11, 1.0, 6.3], "900 K": [0.0068, 0.067, 0.65, 4.9]}}, "fermi_level_below_the_valence_band_top_eV": {"300 K": [-0.09, -0.03, 0.04, 0.16], "600 K": [-0.27, -0.15, -0.03, 0.12], "900 K": [-0.48, -0.31, -0.13, 0.07]}, "conductivity_mass_in_electron_masses": {"300 K": [1.5, 1.5, 1.7, 3.3], "600 K": [2.7, 2.7, 2.9, 4.5], "900 K": [4.4, 4.4, 4.6, 6.0]}, "seebeck_mass_in_electron_masses": {"300 K": [1.3, 1.3, 1.4, 2.3], "600 K": [1.8, 1.8, 1.9, 2.2], "900 K": [2.0, 2.0, 2.0, 2.1]}, "highest_power_factor_over_relaxation_time_1e10_W_per_m_K2_s": {"300 K": 4.2, "600 K": 9.4, "900 K": 11}, "doping_at_that_power_factor_per_cm3": {"300 K": 2e+20, "600 K": 4e+20, "900 K": 7e+20}, "seebeck_coefficient_at_that_power_factor_microvolt_per_K": {"300 K": 120, "600 K": 164, "900 K": 183}, "gap_of_these_bands_eV": 2.76}, "structure": {"cell": {"a": 6.363, "c": 6.616}, "sites": [["Cd", "2c", "1/3", "2/3", 0], ["Os", "1b", 0, 0, 0.5], ["C", "6k", 0.2501, 0, 0.3153], ["N", "6k", 0.3864, 0, 0.1956]], "relaxed_in": "r²SCAN", "starting_structure": "a calculated one from the Open Quantum Materials Database"}, "ground_state": {"method": "r²SCAN", "program": "dft", "energy_above_hull_meV_per_atom": 114, "magnetic_order": "none"}, "notes_on_the_results": {"notes": ["The bands have a gap of 2.76 eV, against a gap of 2.96 eV without spin–orbit coupling.", "Within 0.3 eV of their top, the valence bands have maxima at Γ (one valley)."]}, "run_times": {"this_property": ["r²SCAN+SOC single point with band energies, 2 runs (15 atoms, 4×4×4 k-mesh): 10 s (bands at 33 k-points) and 14 s (bands at 62 k-points) on 16 vCPUs (AMD EPYC).", "BoltzTraP2, band interpolation and Boltzmann transport (15 atoms, 5 bands, 71 irreducible k-points): 3 s on 4 vCPUs (AMD EPYC).", "BoltzTraP2, band interpolation and search for valleys (15 atoms, 5 bands, 71 irreducible k-points): 2 s on 4 vCPUs (AMD EPYC).", "Together these used 6.7 vCPU-minutes."]}}